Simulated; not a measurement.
{"formula": "MnFe5Ge3", "space_group": "P-31m", "property": "orbital make-up of the electronic states", "method": {"name": "r²SCAN, with Löwdin's projections of the states", "program": "our DFT code", "known_error": "In our tests on 61 crystals, our DFT code and VASP agreed within 0.05 eV on a centre and 1 point on a share nine times in ten, but another choice of orbitals often changes a share by 10 to 60% of itself, and typically moves a centre by 0.1 eV, or by 0.3 for an early metal's d and 0.7 for a metal's p."}, "notes": ["Our DFT code projects the states on free atoms' orbitals, made orthogonal by Löwdin's method, and our own script averages over energy, so counts and shares are approximate.", "A shell's centre is the mean energy of the middle 80% of its filled states, over all its element's atoms, and its marks are the means around their 10% and 90% points. Its count includes its share of the bonds, so a formally empty shell has one too.", "Energies are from the Fermi level, and states are counted down to −12 eV, or −17 for Ge 4s and Ge 4p. A shell may have gaps between its marks, so its centre is a mean and needn't be a level. Weight in a distant band can pull a mark far out, and the centre too.", "Densities of states are of both spins, and are converged to about 5%, except beside narrow peaks and in dips. Those at the Fermi level are averaged over about 0.1 eV, so beside a steep edge they take in its tail.", "The rest of the states lies in shells that aren't named, such as most elements' outer s, or in no orbital, as between the atoms. Most metals' empty p shells aren't projected on, so their neighbours' counts and shares take in part of that weight.", "The remaining notes are on the crystal's structure and ground state.", "r²SCAN puts the magnetic metals Cr, Fe and Co too low in energy beside many of their compounds, so one that has been made can seem unstable, most of all where that element is among its competing phases.", "r²SCAN can give a metal moments that are too large, or that the real one lacks, and can choose the wrong order."], "caution": "The crystal's structure or ground state is in some doubt; see the notes after the results.", "structure": {"cell": {"a": 7.124, "c": 5.147}, "sites": [["Mn", "1a", 0, 0, 0], ["Mn", "1b", 0, 0, 0.5], ["Fe", "2c", "1/3", "2/3", 0], ["Fe", "2d", "1/3", "2/3", 0.5], ["Fe", "6k", 0.3371, 0, 0.1997], ["Ge", "6k", 0.3334, 0, 0.7191]], "relaxed_in": "r²SCAN", "starting_structure": "a calculated one from the Alexandria database"}, "values": {"filled_shells": {"Mn 3d": {"electrons_per_atom": 5.7, "centre_eV": -2.93, "lower_mark_eV": -5.0, "upper_mark_eV": -1.0}, "Fe 3d": {"electrons_per_atom": 6.9, "centre_eV": -2.66, "lower_mark_eV": -4.9, "upper_mark_eV": -0.8}, "Ge 4s": {"electrons_per_atom": 1.5, "centre_eV": -9.93, "lower_mark_eV": -11.7, "upper_mark_eV": -4.6}, "Ge 4p": {"electrons_per_atom": 3.2, "centre_eV": -4.52, "lower_mark_eV": -7.2, "upper_mark_eV": -1.5}}, "states_at_the_fermi_level_per_eV_per_atom": 0.6, "mean_states_per_eV_per_atom_in_ranges_from_the_fermi_level": {"−1.5 to 0 eV": 0.74, "−0.3 to 0 eV": 0.61, "0 to 0.3 eV": 0.59, "0 to 1.5 eV": 0.72}, "shares_at_the_fermi_level_percent": {"Fe 3d": 71, "Ge 4p": 10, "Mn 3d": 9, "Ge 4s": 2, "the rest": 7}, "states_at_the_fermi_level_per_eV_per_atom_of_its_element": {"Mn 3d": 0.5, "Fe 3d": 0.77, "Ge 4s": 0.042, "Ge 4p": 0.18}}, "ground_state": {"method": "r²SCAN", "program": "our DFT code", "energy_above_hull_meV_per_atom": 106, "magnetic_order": "ferrimagnetic", "kind_of_order_is_decided_in_this_method": false}, "notes_on_the_results": {"notes": ["Within 1.5 eV of the Fermi level the density of states, per eV and atom and averaged over about 0.1 eV, is highest (1.20) at the upper end of that range. Within 1.5 eV of the Fermi level it is lowest (0.51) at +0.55 eV.", "The remaining notes are on the crystal's structure and ground state.", "The magnetic order is undecided, since the runs disagree on how the lowest states rank."]}, "run_times": {"this_property": ["Our DFT code, r²SCAN single point with density of states (18 atoms, 252 k-points, 1,573-point k-mesh for the density of states, spin-polarised): 1.9 min on 16 vCPUs (AMD EPYC)."]}}